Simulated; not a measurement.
{"formula": "Mn2RuIr9", "space_group": "P4/mmm", "property": "orbital make-up of the electronic states", "method": {"name": "r²SCAN, with Löwdin's projections of the states", "program": "our DFT code", "known_error": "In our tests on 61 crystals, our DFT code and VASP agreed within 0.05 eV on a centre and 1 point on a share nine times in ten, but another choice of orbitals often changes a share by 10 to 60% of itself, and typically moves a centre by 0.1 eV, or by 0.3 for an early metal's d and 0.7 for a metal's p."}, "notes": ["Our DFT code projects the states on free atoms' orbitals, made orthogonal by Löwdin's method, and our own script averages over energy, so counts and shares are approximate.", "A shell's centre is the mean energy of the middle 80% of its filled states, over all its element's atoms, and its marks are the means around their 10% and 90% points. Its count includes its share of the bonds, so a formally empty shell has one too.", "Energies are from the Fermi level, and states are counted down to −12 eV. A shell may have gaps between its marks, so its centre is a mean and needn't be a level. Weight in a distant band can pull a mark far out, and the centre too.", "Densities of states are of both spins, and are converged to about 5%, except beside narrow peaks and in dips. Those at the Fermi level are averaged over about 0.1 eV, so beside a steep edge they take in its tail.", "The rest of the states lies in shells that aren't named, such as most elements' outer s, or in no orbital, as between the atoms. Most metals' empty p shells aren't projected on, so their neighbours' counts and shares take in part of that weight.", "These states are calculated without spin–orbit coupling, which would split Ir 5d.", "The remaining notes are on the crystal's structure and ground state.", "r²SCAN can give a metal moments that are too large, or that the real one lacks, and can choose the wrong order."], "values": {"filled_shells": {"Mn 3d": {"electrons_per_atom": 5.6, "centre_eV": -2.9, "lower_mark_eV": -5.5, "upper_mark_eV": -0.8}, "Ru 4d": {"electrons_per_atom": 7.2, "centre_eV": -3.52, "lower_mark_eV": -6.7, "upper_mark_eV": -0.8}, "Ir 5d": {"electrons_per_atom": 7.9, "centre_eV": -3.67, "lower_mark_eV": -6.4, "upper_mark_eV": -0.9}}, "states_at_the_fermi_level_per_eV_per_atom": 0.76, "mean_states_per_eV_per_atom_in_ranges_from_the_fermi_level": {"−1.5 to 0 eV": 1.03, "−0.3 to 0 eV": 0.83, "0 to 0.3 eV": 0.77, "0 to 1.5 eV": 0.84}, "shares_at_the_fermi_level_percent": {"Ir 5d": 73, "Mn 3d": 11, "Ru 4d": 9, "the rest": 7}, "states_at_the_fermi_level_per_eV_per_atom_of_its_element": {"Mn 3d": 0.49, "Ru 4d": 0.78, "Ir 5d": 0.75}}, "structure": {"cell": {"a": 3.819, "c": 11.497}, "sites": [["Mn", "2g", 0, 0, 0.3354], ["Ru", "1a", 0, 0, 0], ["Ir", "1c", 0.5, 0.5, 0], ["Ir", "2e", 0, 0.5, 0.5], ["Ir", "2h", 0.5, 0.5, 0.333], ["Ir", "4i", 0, 0.5, 0.165]], "relaxed_in": "r²SCAN", "starting_structure": "a calculated one from the Alexandria database"}, "ground_state": {"method": "r²SCAN", "program": "our DFT code", "energy_above_hull_meV_per_atom": 4, "magnetic_order": "antiferromagnetic"}, "notes_on_the_results": {"notes": ["Within 1.5 eV of the Fermi level the density of states, per eV and atom and averaged over about 0.1 eV, is highest (1.32) at −1.45 eV. Within 1.5 eV of the Fermi level it is lowest (0.74) at +0.10 eV."]}, "run_times": {"this_property": ["Our DFT code, r²SCAN single point with density of states (12 atoms, 243 k-points, 1,734-point k-mesh for the density of states, spin-polarised): 92 s on 16 vCPUs (AMD EPYC)."]}}